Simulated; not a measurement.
{"material": "monolayer PtS₂ on TiS₂", "family": "contacts to monolayer semiconductors", "design": {"channel": "PtS2", "contact": "TiS2", "face": null}, "system": "monolayer PtS₂ on TiS₂", "channel": "PtS₂", "contact": "TiS₂", "contact_structure": "1T", "contact_face": "(0001)", "method": "One unstrained sheet on a slab of the contact, relaxed in r²SCAN+rVV10 by our DFT code, with 0.1 eV of Gaussian smearing, from a structure that the learned potential PET-MAD had chosen and relaxed. The free sheet's HSE06 band edges, with spin–orbit shifts from r²SCAN in VASP, are placed by the electrostatic potential at the sheet's innermost atoms. The values are the cells' weighted mean.", "check_against_measurements": {"summary": "Against published spectra of 18 monolayers on clean conductors (such as those of Bruix et al.), hole barriers were 0.20 eV off (root mean square, and 0.64 at worst), and the change from one channel to another 0.13 eV off, while three monolayer transistors' electron barriers (Xing et al. and Liu et al.) were 0.16 to 0.63 eV under the calculated ones. The change from one contact to another is much less sure: in those spectra it was 0.23 eV off, no better than predicting no change (0.20), and in devices, mostly of thicker flakes that were calculated as one sheet, it was 0.34 eV off against 0.42, a gain that rests on one laboratory's series, with only 5 of 14 large calculated changes measured at half their size or more. One more measured contact gave no result, as its relaxation didn't settle. A later comparison, with one spectrum each of MoSSe, WSSe, PtTe₂, phosphorene, arsenene and PbI₂ (such as that of Sakano et al.), was worse: their hole barriers were 0.38 eV off (0.73 for phosphorene), and a change of channel 0.41 eV, against 0.73 for predicting none. Beyond those, only the dichalcogenides of Mo and W, PtSe₂, InSe and GaSe were compared. The other properties, the metallic compounds and most of the other contacts weren't.", "properties": {"electron barrier": {"bar": "missed, with an error of 0.23 eV in a change of contact in spectra, against 0.20 for predicting no change, though it met the bar in devices and, over all the spectra, for a change of channel", "least_change_taken_as_resolved": "0.45 eV"}, "hole barrier": {"bar": "missed, with an error of 0.23 eV in a change of contact in spectra, against 0.20 for predicting no change, though it met the bar in devices and, over all the spectra, for a change of channel", "least_change_taken_as_resolved": "0.45 eV"}}, "failed": {"a barrier's change between two contacts, against spectra": "an error in a change of 0.23 eV, against a bar of 0.40 and 0.20 for predicting no change, though it beat that against devices"}}, "limits": "This is an ideal, clean and static contact to an undoped sheet, unlike a metal that is evaporated straight onto one. The free sheet's edges are moved rigidly, which leaves out the contact's screening of the gap and the mixing of their states. Barriers read from transistors can be far lower. Only pure Fe, Co and Ni have spin, and no charge density wave is looked for, though a contact's free top layer can relax into one. The sheet can shift one thin slab's work function by up to about 0.3 eV.", "definitions": "The electron barrier is the sheet's conduction edge less the Fermi level, and the hole barrier the Fermi level less its valence edge. The spacing is between the two facing planes of atoms. The work of separation parts the two without letting either relax.", "free_sheet": {"structure": "1T", "lattice_A": [3.523, 3.523], "ionisation_energy_eV": 6.964, "electron_affinity_eV": 4.313}, "values": {"electron_barrier_eV": 1.522, "hole_barrier_eV": 1.128, "work_function_of_slab_underside_eV": 5.984, "vacuum_level_change_on_adding_sheet_eV": -0.141, "rigid_work_of_separation_J_per_m2": 0.276, "spacing_between_outer_planes_A": 3.188}, "cells": [{"contact_thickness": "2 layers", "contact_strains": [-0.0074, -0.0074], "area_A2": 129.0, "weight": 0.817, "values": {"electron_barrier_eV": 1.497, "hole_barrier_eV": 1.153, "work_function_of_slab_underside_eV": 5.97, "vacuum_level_change_on_adding_sheet_eV": -0.154, "rigid_work_of_separation_J_per_m2": 0.263, "spacing_between_outer_planes_A": 3.26}, "largest_force_eV_per_A": 0.009, "structure_from_learned_potential": {"cell_A": [[0.0, 12.205, 0.0], [-10.57, -6.103, 0.0], [0.0, 0.0, 28.518]], "symbols": ["Pt", "S", "S", "Pt", "S", "S", "Pt", "S", "S", "Pt", "S", "S", "Pt", "S", "S", "Pt", "S", "S", "Pt", "S", "S", "Pt", "S", "S", "Pt", "S", "S", "Pt", "S", "S", "Pt", "S", "S", "Pt", "S", "S", "S", "S", "S", "S", "S", "S", "S", "S", "S", "S", "S", "S", "S", "Ti", "Ti", "Ti", "Ti", "Ti", "Ti", "Ti", "Ti", "Ti", "Ti", "Ti", "Ti", "Ti", "S", "S", "S", "S", "S", "S", "S", "S", "S", "S", "S", "S", "S", "S", "S", "S", "S", "S", "S", "S", "S", "S", "S", "S", "S", "S", "Ti", "Ti", "Ti", "Ti", "Ti", "Ti", "Ti", "Ti", "Ti", "Ti", "Ti", "Ti", "Ti", "S", "S", "S", "S", "S", "S", "S", "S", "S", "S", "S", "S", "S"], "positions_A": [[-13.279, -1.963, 20.236], [-13.282, 0.064, 21.504], [-11.514, -0.948, 18.986], [-9.75, -1.972, 20.225], [-9.751, 0.052, 21.495], [-7.97, -0.954, 19.003], [-11.518, 1.073, 20.252], [-11.52, 3.104, 21.514], [-9.752, 2.084, 19.021], [-13.275, 4.128, 20.26], [-13.268, 6.171, 21.501], [-11.523, 5.135, 19.004], [-7.985, 1.076, 20.258], [-7.997, 3.112, 21.515], [-6.223, 2.109, 19.031], [-9.76, 4.123, 20.259], [-9.764, 6.169, 21.494], [-8.008, 5.144, 19.021], [-11.516, 7.182, 20.23], [-11.513, 9.222, 21.475], [-9.756, 8.196, 18.978], [-4.459, 1.087, 20.256], [-4.462, 3.129, 21.504], [-2.709, 2.11, 18.992], [-6.236, 4.14, 20.265], [-6.243, 6.18, 21.511], [-4.484, 5.168, 19.014], [-7.999, 7.187, 20.244], [-7.996, 9.222, 21.491], [-6.232, 8.207, 19.007], [-4.475, 7.19, 20.261], [-4.468, 9.222, 21.518], [-2.712, 8.199, 19.011], [-6.223, 10.238, 20.255], [-6.217, 12.272, 21.511], [-4.456, 11.257, 19.013], [0.005, 0.005, 15.791], [-0.824, 3.288, 15.811], [-3.272, 0.933, 15.784], [-5.71, -1.405, 15.782], [-8.13, -3.753, 15.799], [-1.634, 6.582, 15.791], [-4.074, 4.212, 15.77], [-6.522, 1.881, 15.738], [-8.961, -0.451, 15.782], [-2.444, 9.866, 15.791], [-4.88, 7.506, 15.788], [-7.309, 5.158, 15.751], [-9.756, 2.836, 15.754], [-1.36, 1.409, 14.379], [-2.173, 4.695, 14.37], [-4.611, 2.342, 14.34], [-7.058, -0.003, 14.345], [-9.495, -2.344, 14.382], [-2.987, 7.984, 14.367], [-5.418, 5.636, 14.345], [-7.865, 3.29, 14.315], [-10.312, 0.945, 14.354], [-3.802, -0.942, 14.36], [-6.238, -3.284, 14.366], [-8.673, 6.579, 14.362], [-0.55, 10.335, 14.354], [-1.904, -0.459, 12.942], [-2.704, 2.816, 12.941], [-5.155, 0.461, 12.928], [-7.605, -1.885, 12.942], [-10.037, -4.215, 12.952], [-3.518, 6.106, 12.938], [-5.958, 3.76, 12.915], [-8.418, 1.403, 12.919], [-0.28, 5.16, 12.947], [-4.344, 9.389, 12.941], [-6.78, 7.052, 12.936], [-9.227, 4.713, 12.924], [-1.097, 8.457, 12.936], [0.0, 0.0, 9.846], [-0.813, 3.286, 9.846], [-3.252, 0.939, 9.846], [-5.692, -1.408, 9.846], [-8.131, -3.755, 9.846], [-1.626, 6.572, 9.846], [-4.065, 4.225, 9.846], [-6.504, 1.878, 9.846], [-8.944, -0.469, 9.846], [-2.439, 9.858, 9.846], [-4.878, 7.511, 9.846], [-7.318, 5.164, 9.846], [-9.757, 2.816, 9.846], [-1.355, 1.408, 8.425], [-2.168, 4.694, 8.425], [-4.607, 2.347, 8.425], [-7.047, 0.0, 8.425], [-9.486, -2.347, 8.425], [-2.981, 7.98, 8.425], [-5.42, 5.633, 8.425], [-7.86, 3.286, 8.425], [-10.299, 0.939, 8.425], [-3.794, -0.939, 8.425], [-6.234, -3.286, 8.425], [-8.673, 6.572, 8.425], [-0.542, 10.327, 8.425], [-1.897, -0.469, 7.0], [-2.71, 2.816, 7.0], [-5.149, 0.469, 7.0], [-7.589, -1.878, 7.0], [-10.028, -4.225, 7.0], [-3.523, 6.102, 7.0], [-5.962, 3.755, 7.0], [-8.402, 1.408, 7.0], [-0.271, 5.164, 7.0], [-4.336, 9.388, 7.0], [-6.776, 7.041, 7.0], [-9.215, 4.694, 7.0], [-1.084, 8.45, 7.0]]}, "structure_after_dft": {"cell_A": [[0.0, 12.205, 0.0], [-10.57, -6.103, 0.0], [0.0, 0.0, 28.518]], "symbols": ["Pt", "S", "S", "Pt", "S", "S", "Pt", "S", "S", "Pt", "S", "S", "Pt", "S", "S", "Pt", "S", "S", "Pt", "S", "S", "Pt", "S", "S", "Pt", "S", "S", "Pt", "S", "S", "Pt", "S", "S", "Pt", "S", "S", "S", "S", "S", "S", "S", "S", "S", "S", "S", "S", "S", "S", "S", "Ti", "Ti", "Ti", "Ti", "Ti", "Ti", "Ti", "Ti", "Ti", "Ti", "Ti", "Ti", "Ti", "S", "S", "S", "S", "S", "S", "S", "S", "S", "S", "S", "S", "S", "S", "S", "S", "S", "S", "S", "S", "S", "S", "S", "S", "S", "S", "Ti", "Ti", "Ti", "Ti", "Ti", "Ti", "Ti", "Ti", "Ti", "Ti", "Ti", "Ti", "Ti", "S", "S", "S", "S", "S", "S", "S", "S", "S", "S", "S", "S", "S"], "positions_A": [[-13.279, -1.966, 20.207], [-13.281, 0.062, 21.466], [-11.516, -0.95, 18.958], [-9.753, -1.972, 20.198], [-9.755, 0.052, 21.461], [-7.976, -0.952, 18.972], [-11.518, 1.076, 20.22], [-11.52, 3.106, 21.474], [-9.752, 2.087, 18.987], [-13.277, 4.13, 20.224], [-13.269, 6.169, 21.463], [-11.521, 5.136, 18.97], [-7.989, 1.078, 20.229], [-7.996, 3.113, 21.478], [-6.228, 2.105, 18.995], [-9.759, 4.127, 20.226], [-9.762, 6.17, 21.457], [-8.003, 5.144, 18.986], [-11.517, 7.183, 20.2], [-11.514, 9.218, 21.443], [-9.755, 8.197, 18.95], [-4.463, 1.085, 20.223], [-4.463, 3.123, 21.468], [-2.711, 2.106, 18.961], [-6.235, 4.138, 20.232], [-6.24, 6.177, 21.472], [-4.482, 5.162, 18.98], [-7.998, 7.186, 20.212], [-7.996, 9.22, 21.456], [-6.231, 8.205, 18.973], [-4.474, 7.188, 20.226], [-4.468, 9.22, 21.476], [-2.712, 8.198, 18.976], [-6.226, 10.237, 20.222], [-6.221, 12.268, 21.474], [-4.46, 11.255, 18.978], [0.009, 0.001, 15.725], [-0.819, 3.285, 15.744], [-3.268, 0.933, 15.72], [-5.708, -1.405, 15.717], [-8.129, -3.756, 15.732], [-1.627, 6.579, 15.725], [-4.073, 4.21, 15.706], [-6.518, 1.879, 15.674], [-8.954, -0.453, 15.712], [-2.439, 9.864, 15.726], [-4.878, 7.502, 15.722], [-7.308, 5.154, 15.688], [-9.75, 2.83, 15.688], [-1.357, 1.408, 14.323], [-2.173, 4.694, 14.316], [-4.609, 2.344, 14.28], [-7.051, -0.001, 14.282], [-9.491, -2.345, 14.323], [-2.986, 7.981, 14.308], [-5.422, 5.635, 14.284], [-7.864, 3.288, 14.257], [-10.306, 0.94, 14.29], [-3.796, -0.94, 14.305], [-6.236, -3.284, 14.309], [-8.674, 6.576, 14.302], [-0.546, 10.329, 14.295], [-1.903, -0.461, 12.892], [-2.699, 2.815, 12.89], [-5.15, 0.458, 12.873], [-7.601, -1.889, 12.888], [-10.035, -4.218, 12.898], [-3.514, 6.104, 12.887], [-5.954, 3.758, 12.858], [-8.415, 1.402, 12.86], [-0.278, 5.156, 12.893], [-4.34, 9.386, 12.893], [-6.776, 7.049, 12.882], [-9.225, 4.711, 12.868], [-1.096, 8.455, 12.882], [0.0, 0.0, 9.931], [-0.813, 3.286, 9.931], [-3.252, 0.939, 9.931], [-5.692, -1.408, 9.931], [-8.131, -3.755, 9.931], [-1.626, 6.572, 9.931], [-4.065, 4.225, 9.931], [-6.504, 1.878, 9.931], [-8.944, -0.469, 9.931], [-2.439, 9.858, 9.931], [-4.878, 7.511, 9.931], [-7.318, 5.164, 9.931], [-9.757, 2.816, 9.931], [-1.355, 1.408, 8.517], [-2.168, 4.694, 8.517], [-4.607, 2.347, 8.517], [-7.047, 0.0, 8.517], [-9.486, -2.347, 8.517], [-2.981, 7.98, 8.517], [-5.42, 5.633, 8.517], [-7.86, 3.286, 8.517], [-10.299, 0.939, 8.517], [-3.794, -0.939, 8.517], [-6.234, -3.286, 8.517], [-8.673, 6.572, 8.517], [-0.542, 10.327, 8.517], [-1.897, -0.469, 7.099], [-2.71, 2.816, 7.099], [-5.149, 0.469, 7.099], [-7.589, -1.878, 7.099], [-10.028, -4.225, 7.099], [-3.523, 6.102, 7.099], [-5.962, 3.755, 7.099], [-8.402, 1.408, 7.099], [-0.271, 5.164, 7.099], [-4.336, 9.388, 7.099], [-6.776, 7.041, 7.099], [-9.215, 4.694, 7.099], [-1.084, 8.45, 7.099]]}}, {"contact_thickness": "2 layers", "contact_strains": [0.0331, 0.0331], "area_A2": 10.75, "weight": 0.183, "values": {"electron_barrier_eV": 1.637, "hole_barrier_eV": 1.014, "work_function_of_slab_underside_eV": 6.048, "vacuum_level_change_on_adding_sheet_eV": -0.082, "rigid_work_of_separation_J_per_m2": 0.331, "spacing_between_outer_planes_A": 2.865}, "largest_force_eV_per_A": 0.006, "structure_from_learned_potential": {"cell_A": [[3.523, 0.0, 0.0], [-1.762, 3.051, 0.0], [0.0, 0.0, 27.74]], "symbols": ["Pt", "S", "S", "S", "Ti", "S", "S", "Ti", "S"], "positions_A": [[1.77, 1.024, 19.487], [1.77, 3.059, 20.74], [3.533, 2.042, 18.25], [0.004, 0.0, 15.448], [1.769, 1.005, 14.075], [0.003, 2.032, 12.718], [0.0, 0.0, 9.723], [1.762, 1.017, 8.36], [0.0, 2.034, 7.0]]}, "structure_after_dft": {"cell_A": [[3.523, 0.0, 0.0], [-1.762, 3.051, 0.0], [0.0, 0.0, 27.74]], "symbols": ["Pt", "S", "S", "S", "Ti", "S", "S", "Ti", "S"], "positions_A": [[1.768, 1.019, 19.508], [1.768, 3.053, 20.758], [3.53, 2.036, 18.268], [0.006, -0.001, 15.403], [1.767, 1.015, 14.043], [0.005, 2.033, 12.683], [0.0, 0.0, 9.739], [1.762, 1.017, 8.38], [0.0, 2.034, 7.019]]}}], "run_times": ["starting structure from the learned potential PET-MAD, 2 runs (9 to 114 atoms): 14 to 34 s each on 16 vCPUs (AMD EPYC).", "r²SCAN+rVV10 relaxation in our DFT code (114 atoms): 355 s on 60 vCPUs (AMD EPYC).", "r²SCAN+rVV10 single point in our DFT code (114 atoms): 153 s on 60 vCPUs (AMD EPYC).", "r²SCAN+rVV10 single points on the whole and its two parts in our DFT code (114 atoms): 110 s on 60 vCPUs (AMD EPYC).", "r²SCAN+rVV10 relaxation in our DFT code (9 atoms): 29 s on 16 vCPUs (AMD EPYC).", "r²SCAN+rVV10 single point in our DFT code (9 atoms): 22 s on 16 vCPUs (Intel Xeon).", "r²SCAN+rVV10 single points on the whole and its two parts in our DFT code (9 atoms): 14 s on 16 vCPUs (AMD EPYC)."]}